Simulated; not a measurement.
{"series": "O K edges: oxygen vacancies in amorphous In–Ga–Zn oxide (In:Ga:Zn = 1:1:4)", "what_changes": "the site", "about": "These values are gathered from the members' own records, and the series may have further members that aren't given here. A pair of members is compared in the methods that have both. The methods disagree on it if two put it in opposite orders, each by more than any stated margin, and it's otherwise too close to tell if one is within that margin. Signs are counted likewise. A percentage is null where the mean size is within the margin. Agreement between methods doesn't show that they're right.", "quantities": [{"quantity": "the edge of the most changed O within 4 Å at charge 0, in eV", "methods_and_checks": ["Plane-wave PAW DFT in VASP 6.6.1, with the potentials In_d, Ga_d_GW, Zn, O and H, at 450 eV, in a periodic amorphous cell of about 72 metal atoms, made self-consistent at the one k-point (¼, ¼, ¼). Each run begins with a rough one in PBEsol, which in a charged cell gives a BRMIX warning, as it starts from neutral atoms. Every run is a single point at a structure that r²SCAN relaxed in our DFT code, in a cell that a learned potential had quenched. A defect's structure is a minimum from a search about one site. It needn't be the lowest there, nor its charge the stable one. The cell has one defect for about 100 O, and a uniform background cancels any charge. Its O are matched to the perfect film's by the least movement, which also names any vacant site, and a distance from the defect is from the nearest of that site and its H. The O K edge is the absorption of X-rays by one O's 1s electron, in the dipole approximation, as the mean of three polarisations. The cell is made self-consistent, without spin, with a whole 1s electron or half of one taken from that O and from the cell, in the meta-GGA r²SCAN or LAK. With that density held, the empty levels are found at four special k-points. A line's energy is its level, plus the cost in total energy of the whole hole in the same functional, plus one constant for each method, which puts crystalline ZnO's highest peak at 537.6 eV, the median of seven published spectra, which span 1.1 eV. Lines are Gaussians, 1 eV wide at half height, and there are no vibrations or excitations of a second electron. Everything is for 528 to 548 eV. The edge is where the cross-section first reaches 0.25 Mb, the mean energy is weighted by it, and a peak is a maximum that stands out by 3% of the highest. An initial-state shift is the depth of r²SCAN's 1s level with no hole, less the mean in the perfect cell. For that, the levels of the half of the atoms that lie furthest from the defect are aligned with the perfect cell's. The O is the hydroxyl's, or at a vacancy the one within 4 Å whose level the vacancy changes most, up or down. It's compared with the O at the same site of the perfect film. A film's spectrum would be the mean over all its O. In, Ga and Zn count as bonded to O within 2.65, 2.35 and 2.5 Å, and to H within 2.45, 2.2 and 2.25, and H to O within 1.3. At three sites in r²SCAN with a whole hole, a 3×3×3 mesh in place of the four k-points changed the cross-section by 1% on average, and moved the edge and peaks by at most 0.1 eV, though a faint peak can come or go. No larger cell was tried, and no second code has repeated a spectrum. Six measured peaks of crystalline β-Ga₂O₃, In₂O₃ and Mg(OH)₂ were compared with our nearest ones. On the scale that we had fixed beforehand, from the highest peaks of ZnO and MgO, r²SCAN's with a whole hole were 1.0 eV off on average, or 30% of the peaks' spacing, which misses our bar of 15%. That matched different peaks of MgO, so after seeing the spectra we set the scale here on ZnO alone. On it the miss is 0.5 eV (15%) with a whole hole in either functional, which is no fresh test. Half a hole does as well on the oxides, but gives no separate first peak in the hydroxide. The heights weren't checked, and we found no measured spectrum of a film like these or of a defect."], "members": [{"member": "cell 1, site 131, O 149 (GaZn3)", "r²SCAN, whole hole": 532.56, "r²SCAN, half a hole": 532.42, "LAK, whole hole": 532.48}, {"member": "cell 1, site 80, O 81 (InGaZn2)", "note": "Its form is shallow in r²SCAN, and may ionise in a larger cell.", "r²SCAN, whole hole": 531.79, "r²SCAN, half a hole": 531.5}, {"member": "cell 1, site 83, O 131 (GaZn3)", "r²SCAN, whole hole": 532.02, "r²SCAN, half a hole": 531.84, "LAK, whole hole": 531.96}, {"note": "Its form lies over another that a wider search found at its site."}, {"note": "Its form is shallow in r²SCAN, and may ionise in a larger cell.", "r²SCAN, whole hole": 531.61, "r²SCAN, half a hole": 531.3, "LAK, whole hole": 531.53}, {"member": "cell 2, site 146, O 128 (Ga2Zn)", "r²SCAN, half a hole": 531.75, "LAK, whole hole": 531.91}, {"member": "cell 2, site 98, O 130 (Ga2Zn)", "r²SCAN, whole hole": 531.89, "r²SCAN, half a hole": 531.6, "LAK, whole hole": 531.86}, {"member": "cell 3, site 113, O 84 (InGaZn2)", "note": "Its form leaves a lasting rearrangement of the film.", "r²SCAN, half a hole": 531.88, "LAK, whole hole": 531.97}, {"r²SCAN, whole hole": 531.57, "r²SCAN, half a hole": 531.42}, {"member": "cell 3, site 145, O 134 (InZn3)", "r²SCAN, whole hole": 531.25, "r²SCAN, half a hole": 530.98, "LAK, whole hole": 531.18}, {"r²SCAN, whole hole": 531.33, "r²SCAN, half a hole": 531.05, "LAK, whole hole": 531.25}, {"member": "cell 4, site 130, O 107 (Zn4)", "r²SCAN, half a hole": 531.69, "LAK, whole hole": 531.83}, {"member": "cell 4, site 133, O 124 (GaZn3)", "r²SCAN, whole hole": 532.37, "r²SCAN, half a hole": 532.27, "LAK, whole hole": 532.33}, {"member": "cell 5, site 107, O 116 (In2Zn2)", "r²SCAN, whole hole": 531.43, "r²SCAN, half a hole": 531.04}, {"member": "cell 5, site 97, O 84 (GaZn3)", "r²SCAN, half a hole": 531.83, "LAK, whole hole": 531.89}, {"r²SCAN, whole hole": 531.84, "r²SCAN, half a hole": 531.67, "LAK, whole hole": 531.75}, {"member": "cell 6, site 102, O 80 (In2Zn2)", "LAK, whole hole": 531.69}, {"member": "cell 6, site 108, O 101 (InGaZn)", "r²SCAN, whole hole": 531.79, "r²SCAN, half a hole": 531.57, "LAK, whole hole": 531.77}, {"note": "Its form leaves a lasting rearrangement of the film."}]}, {"quantity": "the mean energy of the most changed O within 4 Å at charge 0, in eV", "methods_and_checks": ["Plane-wave PAW DFT in VASP 6.6.1, with the potentials In_d, Ga_d_GW, Zn, O and H, at 450 eV, in a periodic amorphous cell of about 72 metal atoms, made self-consistent at the one k-point (¼, ¼, ¼). Each run begins with a rough one in PBEsol, which in a charged cell gives a BRMIX warning, as it starts from neutral atoms. Every run is a single point at a structure that r²SCAN relaxed in our DFT code, in a cell that a learned potential had quenched. A defect's structure is a minimum from a search about one site. It needn't be the lowest there, nor its charge the stable one. The cell has one defect for about 100 O, and a uniform background cancels any charge. Its O are matched to the perfect film's by the least movement, which also names any vacant site, and a distance from the defect is from the nearest of that site and its H. The O K edge is the absorption of X-rays by one O's 1s electron, in the dipole approximation, as the mean of three polarisations. The cell is made self-consistent, without spin, with a whole 1s electron or half of one taken from that O and from the cell, in the meta-GGA r²SCAN or LAK. With that density held, the empty levels are found at four special k-points. A line's energy is its level, plus the cost in total energy of the whole hole in the same functional, plus one constant for each method, which puts crystalline ZnO's highest peak at 537.6 eV, the median of seven published spectra, which span 1.1 eV. Lines are Gaussians, 1 eV wide at half height, and there are no vibrations or excitations of a second electron. Everything is for 528 to 548 eV. The edge is where the cross-section first reaches 0.25 Mb, the mean energy is weighted by it, and a peak is a maximum that stands out by 3% of the highest. An initial-state shift is the depth of r²SCAN's 1s level with no hole, less the mean in the perfect cell. For that, the levels of the half of the atoms that lie furthest from the defect are aligned with the perfect cell's. The O is the hydroxyl's, or at a vacancy the one within 4 Å whose level the vacancy changes most, up or down. It's compared with the O at the same site of the perfect film. A film's spectrum would be the mean over all its O. In, Ga and Zn count as bonded to O within 2.65, 2.35 and 2.5 Å, and to H within 2.45, 2.2 and 2.25, and H to O within 1.3. At three sites in r²SCAN with a whole hole, a 3×3×3 mesh in place of the four k-points changed the cross-section by 1% on average, and moved the edge and peaks by at most 0.1 eV, though a faint peak can come or go. No larger cell was tried, and no second code has repeated a spectrum. Six measured peaks of crystalline β-Ga₂O₃, In₂O₃ and Mg(OH)₂ were compared with our nearest ones. On the scale that we had fixed beforehand, from the highest peaks of ZnO and MgO, r²SCAN's with a whole hole were 1.0 eV off on average, or 30% of the peaks' spacing, which misses our bar of 15%. That matched different peaks of MgO, so after seeing the spectra we set the scale here on ZnO alone. On it the miss is 0.5 eV (15%) with a whole hole in either functional, which is no fresh test. Half a hole does as well on the oxides, but gives no separate first peak in the hydroxide. The heights weren't checked, and we found no measured spectrum of a film like these or of a defect."], "members": [{"member": "cell 1, site 131, O 149 (GaZn3)", "r²SCAN, whole hole": 538.75, "r²SCAN, half a hole": 539.05, "LAK, whole hole": 538.71}, {"member": "cell 1, site 80, O 81 (InGaZn2)", "note": "Its form is shallow in r²SCAN, and may ionise in a larger cell.", "r²SCAN, half a hole": 538.84}, {"member": "cell 1, site 83, O 131 (GaZn3)", "r²SCAN, whole hole": 538.29, "r²SCAN, half a hole": 538.56, "LAK, whole hole": 538.25}, {"note": "Its form lies over another that a wider search found at its site."}, {"note": "Its form is shallow in r²SCAN, and may ionise in a larger cell.", "r²SCAN, whole hole": 537.85, "r²SCAN, half a hole": 538.01, "LAK, whole hole": 537.8}, {"member": "cell 2, site 146, O 128 (Ga2Zn)", "r²SCAN, whole hole": 538.71, "r²SCAN, half a hole": 538.95, "LAK, whole hole": 538.66}, {"member": "cell 2, site 98, O 130 (Ga2Zn)", "r²SCAN, whole hole": 538.83, "r²SCAN, half a hole": 539.07, "LAK, whole hole": 538.81}, {"member": "cell 3, site 113, O 84 (InGaZn2)", "note": "Its form leaves a lasting rearrangement of the film.", "r²SCAN, whole hole": 538.75, "r²SCAN, half a hole": 538.92}, {"r²SCAN, whole hole": 538.73, "r²SCAN, half a hole": 538.86, "LAK, whole hole": 538.69}, {"member": "cell 3, site 145, O 134 (InZn3)", "r²SCAN, whole hole": 538.21, "r²SCAN, half a hole": 538.37, "LAK, whole hole": 538.15}, {"r²SCAN, whole hole": 538.81, "r²SCAN, half a hole": 538.93}, {"r²SCAN, whole hole": 538.52, "r²SCAN, half a hole": 538.76}, {"member": "cell 4, site 130, O 107 (Zn4)", "r²SCAN, whole hole": 538.55, "r²SCAN, half a hole": 538.73, "LAK, whole hole": 538.46}, {"member": "cell 4, site 133, O 124 (GaZn3)", "r²SCAN, whole hole": 538.65, "r²SCAN, half a hole": 539.01, "LAK, whole hole": 538.62}, {"member": "cell 5, site 107, O 116 (In2Zn2)", "r²SCAN, whole hole": 538.27, "r²SCAN, half a hole": 538.27, "LAK, whole hole": 538.2}, {"r²SCAN, whole hole": 538.68, "r²SCAN, half a hole": 538.94, "LAK, whole hole": 538.63}, {"member": "cell 5, site 97, O 84 (GaZn3)", "r²SCAN, whole hole": 538.62, "r²SCAN, half a hole": 538.85, "LAK, whole hole": 538.57}, {"r²SCAN, whole hole": 538.47, "r²SCAN, half a hole": 538.58, "LAK, whole hole": 538.4}, {"member": "cell 6, site 102, O 80 (In2Zn2)", "r²SCAN, whole hole": 538.51, "r²SCAN, half a hole": 538.62}, {"member": "cell 6, site 108, O 101 (InGaZn)", "r²SCAN, whole hole": 538.35, "r²SCAN, half a hole": 538.58, "LAK, whole hole": 538.3}, {"r²SCAN, whole hole": 538.71, "r²SCAN, half a hole": 539.09, "LAK, whole hole": 538.71}, {"note": "Its form leaves a lasting rearrangement of the film.", "r²SCAN, whole hole": 538.61, "r²SCAN, half a hole": 538.69, "LAK, whole hole": 538.57}]}, {"quantity": "the change from the perfect film in the edge of the most changed O within 4 Å at charge 0, in eV", "methods_and_checks": ["Plane-wave PAW DFT in VASP 6.6.1, with the potentials In_d, Ga_d_GW, Zn, O and H, at 450 eV, in a periodic amorphous cell of about 72 metal atoms, made self-consistent at the one k-point (¼, ¼, ¼). Each run begins with a rough one in PBEsol, which in a charged cell gives a BRMIX warning, as it starts from neutral atoms. Every run is a single point at a structure that r²SCAN relaxed in our DFT code, in a cell that a learned potential had quenched. A defect's structure is a minimum from a search about one site. It needn't be the lowest there, nor its charge the stable one. The cell has one defect for about 100 O, and a uniform background cancels any charge. Its O are matched to the perfect film's by the least movement, which also names any vacant site, and a distance from the defect is from the nearest of that site and its H. The O K edge is the absorption of X-rays by one O's 1s electron, in the dipole approximation, as the mean of three polarisations. The cell is made self-consistent, without spin, with a whole 1s electron or half of one taken from that O and from the cell, in the meta-GGA r²SCAN or LAK. With that density held, the empty levels are found at four special k-points. A line's energy is its level, plus the cost in total energy of the whole hole in the same functional, plus one constant for each method, which puts crystalline ZnO's highest peak at 537.6 eV, the median of seven published spectra, which span 1.1 eV. Lines are Gaussians, 1 eV wide at half height, and there are no vibrations or excitations of a second electron. Everything is for 528 to 548 eV. The edge is where the cross-section first reaches 0.25 Mb, the mean energy is weighted by it, and a peak is a maximum that stands out by 3% of the highest. An initial-state shift is the depth of r²SCAN's 1s level with no hole, less the mean in the perfect cell. For that, the levels of the half of the atoms that lie furthest from the defect are aligned with the perfect cell's. The O is the hydroxyl's, or at a vacancy the one within 4 Å whose level the vacancy changes most, up or down. It's compared with the O at the same site of the perfect film. A film's spectrum would be the mean over all its O. In, Ga and Zn count as bonded to O within 2.65, 2.35 and 2.5 Å, and to H within 2.45, 2.2 and 2.25, and H to O within 1.3. At three sites in r²SCAN with a whole hole, a 3×3×3 mesh in place of the four k-points changed the cross-section by 1% on average, and moved the edge and peaks by at most 0.1 eV, though a faint peak can come or go. No larger cell was tried, and no second code has repeated a spectrum. Six measured peaks of crystalline β-Ga₂O₃, In₂O₃ and Mg(OH)₂ were compared with our nearest ones. On the scale that we had fixed beforehand, from the highest peaks of ZnO and MgO, r²SCAN's with a whole hole were 1.0 eV off on average, or 30% of the peaks' spacing, which misses our bar of 15%. That matched different peaks of MgO, so after seeing the spectra we set the scale here on ZnO alone. On it the miss is 0.5 eV (15%) with a whole hole in either functional, which is no fresh test. Half a hole does as well on the oxides, but gives no separate first peak in the hydroxide. The heights weren't checked, and we found no measured spectrum of a film like these or of a defect."], "members": [{"r²SCAN, whole hole": -0.25, "r²SCAN, half a hole": -0.28, "LAK, whole hole": -0.25}, {"member": "cell 1, site 131, O 149 (GaZn3)", "r²SCAN, whole hole": -0.37, "r²SCAN, half a hole": -0.42, "LAK, whole hole": -0.36}, {"member": "cell 1, site 80, O 81 (InGaZn2)", "note": "Its form is shallow in r²SCAN, and may ionise in a larger cell.", "r²SCAN, whole hole": -0.18, "r²SCAN, half a hole": -0.23, "LAK, whole hole": -0.24}, {"member": "cell 1, site 83, O 131 (GaZn3)", "r²SCAN, whole hole": -0.17, "r²SCAN, half a hole": -0.27, "LAK, whole hole": -0.2}, {"note": "Its form lies over another that a wider search found at its site.", "r²SCAN, whole hole": -0.7, "r²SCAN, half a hole": -0.91, "LAK, whole hole": -0.71}, {"r²SCAN, whole hole": -0.19, "r²SCAN, half a hole": -0.3, "LAK, whole hole": -0.22}, {"note": "Its form is shallow in r²SCAN, and may ionise in a larger cell.", "r²SCAN, whole hole": -0.66, "r²SCAN, half a hole": -0.96, "LAK, whole hole": -0.71}, {"member": "cell 2, site 146, O 128 (Ga2Zn)", "r²SCAN, whole hole": -0.24, "r²SCAN, half a hole": -0.59, "LAK, whole hole": -0.25}, {"member": "cell 2, site 98, O 130 (Ga2Zn)", "r²SCAN, whole hole": -0.56, "r²SCAN, half a hole": -0.78, "LAK, whole hole": -0.56}, {"member": "cell 3, site 113, O 84 (InGaZn2)", "note": "Its form leaves a lasting rearrangement of the film.", "r²SCAN, whole hole": -0.11, "r²SCAN, half a hole": -0.22, "LAK, whole hole": -0.14}, {"r²SCAN, whole hole": 0.21, "r²SCAN, half a hole": 0.22, "LAK, whole hole": 0.16}, {"member": "cell 3, site 145, O 134 (InZn3)", "r²SCAN, whole hole": -0.08, "r²SCAN, half a hole": -0.1, "LAK, whole hole": -0.07}, {"r²SCAN, whole hole": -0.23, "r²SCAN, half a hole": -0.26, "LAK, whole hole": -0.24}, {"r²SCAN, whole hole": -0.58, "r²SCAN, half a hole": -0.85, "LAK, whole hole": -0.61}, {"r²SCAN, whole hole": -0.06, "r²SCAN, half a hole": -0.14, "LAK, whole hole": -0.07}, {"member": "cell 4, site 130, O 107 (Zn4)", "r²SCAN, whole hole": -0.34, "r²SCAN, half a hole": -0.38, "LAK, whole hole": -0.32}, {"member": "cell 4, site 133, O 124 (GaZn3)", "r²SCAN, whole hole": 0.3, "r²SCAN, half a hole": 0.22, "LAK, whole hole": 0.29}, {"member": "cell 5, site 107, O 116 (In2Zn2)", "r²SCAN, whole hole": -0.45, "r²SCAN, half a hole": -0.53, "LAK, whole hole": -0.38}, {"r²SCAN, whole hole": -0.33, "r²SCAN, half a hole": -0.73, "LAK, whole hole": -0.37}, {"member": "cell 5, site 97, O 84 (GaZn3)", "r²SCAN, whole hole": -0.34, "r²SCAN, half a hole": -0.48, "LAK, whole hole": -0.38}, {"r²SCAN, whole hole": -0.35, "r²SCAN, half a hole": -0.6, "LAK, whole hole": -0.32}, {"member": "cell 6, site 102, O 80 (In2Zn2)", "r²SCAN, whole hole": -0.11, "r²SCAN, half a hole": -0.14, "LAK, whole hole": -0.12}, {"member": "cell 6, site 108, O 101 (InGaZn)", "r²SCAN, whole hole": -0.16, "r²SCAN, half a hole": -0.19, "LAK, whole hole": -0.16}, {"r²SCAN, whole hole": 0.86, "r²SCAN, half a hole": 0.82, "LAK, whole hole": 0.84}, {"note": "Its form leaves a lasting rearrangement of the film.", "r²SCAN, whole hole": -0.23, "r²SCAN, half a hole": -0.22, "LAK, whole hole": -0.28}], "agreement": {"margin": 0.1, "all methods": {"on_each_member's_sign": {"agree": 23, "disagree": 0, "too_close_to_tell": 2}, "on_each_pair's_order": {"agree": 203, "disagree": 3}}, "r²SCAN, half a hole against r²SCAN, whole hole": {"on_each_member's_sign": {"agree": 23, "disagree": 0, "too_close_to_tell": 2}, "on_each_pair's_order": {"agree": 214, "disagree": 2}, "mean_difference": -0.12, "mean_absolute_difference_as_percent_of_the_mean_size": 37.7, "mean_absolute_difference_in_changes_between_members_as_percent_of_their_mean_size": 38.1}, "LAK, whole hole against r²SCAN, whole hole": {"on_each_member's_sign": {"agree": 23, "disagree": 0, "too_close_to_tell": 2}, "on_each_pair's_order": {"agree": 211, "disagree": 0, "too_close_to_tell": 89}, "mean_difference": -0.014, "mean_absolute_difference_as_percent_of_the_mean_size": 7.8, "mean_absolute_difference_in_changes_between_members_as_percent_of_their_mean_size": 9.7}}}, {"quantity": "the change from the perfect film in the mean energy of the most changed O within 4 Å at charge 0, in eV", "methods_and_checks": ["Plane-wave PAW DFT in VASP 6.6.1, with the potentials In_d, Ga_d_GW, Zn, O and H, at 450 eV, in a periodic amorphous cell of about 72 metal atoms, made self-consistent at the one k-point (¼, ¼, ¼). Each run begins with a rough one in PBEsol, which in a charged cell gives a BRMIX warning, as it starts from neutral atoms. Every run is a single point at a structure that r²SCAN relaxed in our DFT code, in a cell that a learned potential had quenched. A defect's structure is a minimum from a search about one site. It needn't be the lowest there, nor its charge the stable one. The cell has one defect for about 100 O, and a uniform background cancels any charge. Its O are matched to the perfect film's by the least movement, which also names any vacant site, and a distance from the defect is from the nearest of that site and its H. The O K edge is the absorption of X-rays by one O's 1s electron, in the dipole approximation, as the mean of three polarisations. The cell is made self-consistent, without spin, with a whole 1s electron or half of one taken from that O and from the cell, in the meta-GGA r²SCAN or LAK. With that density held, the empty levels are found at four special k-points. A line's energy is its level, plus the cost in total energy of the whole hole in the same functional, plus one constant for each method, which puts crystalline ZnO's highest peak at 537.6 eV, the median of seven published spectra, which span 1.1 eV. Lines are Gaussians, 1 eV wide at half height, and there are no vibrations or excitations of a second electron. Everything is for 528 to 548 eV. The edge is where the cross-section first reaches 0.25 Mb, the mean energy is weighted by it, and a peak is a maximum that stands out by 3% of the highest. An initial-state shift is the depth of r²SCAN's 1s level with no hole, less the mean in the perfect cell. For that, the levels of the half of the atoms that lie furthest from the defect are aligned with the perfect cell's. The O is the hydroxyl's, or at a vacancy the one within 4 Å whose level the vacancy changes most, up or down. It's compared with the O at the same site of the perfect film. A film's spectrum would be the mean over all its O. In, Ga and Zn count as bonded to O within 2.65, 2.35 and 2.5 Å, and to H within 2.45, 2.2 and 2.25, and H to O within 1.3. At three sites in r²SCAN with a whole hole, a 3×3×3 mesh in place of the four k-points changed the cross-section by 1% on average, and moved the edge and peaks by at most 0.1 eV, though a faint peak can come or go. No larger cell was tried, and no second code has repeated a spectrum. Six measured peaks of crystalline β-Ga₂O₃, In₂O₃ and Mg(OH)₂ were compared with our nearest ones. On the scale that we had fixed beforehand, from the highest peaks of ZnO and MgO, r²SCAN's with a whole hole were 1.0 eV off on average, or 30% of the peaks' spacing, which misses our bar of 15%. That matched different peaks of MgO, so after seeing the spectra we set the scale here on ZnO alone. On it the miss is 0.5 eV (15%) with a whole hole in either functional, which is no fresh test. Half a hole does as well on the oxides, but gives no separate first peak in the hydroxide. The heights weren't checked, and we found no measured spectrum of a film like these or of a defect."], "members": [{"r²SCAN, whole hole": -0.12, "r²SCAN, half a hole": -0.2, "LAK, whole hole": -0.11}, {"member": "cell 1, site 131, O 149 (GaZn3)", "r²SCAN, whole hole": -0.05, "r²SCAN, half a hole": -0.1, "LAK, whole hole": -0.05}, {"member": "cell 1, site 80, O 81 (InGaZn2)", "note": "Its form is shallow in r²SCAN, and may ionise in a larger cell.", "r²SCAN, whole hole": 0.02, "r²SCAN, half a hole": -0.15, "LAK, whole hole": 0.02}, {"member": "cell 1, site 83, O 131 (GaZn3)", "r²SCAN, whole hole": -0.12, "r²SCAN, half a hole": -0.19, "LAK, whole hole": -0.12}, {"note": "Its form lies over another that a wider search found at its site.", "r²SCAN, whole hole": -0.11, "r²SCAN, half a hole": -0.23, "LAK, whole hole": -0.13}, {"r²SCAN, whole hole": -0.31, "r²SCAN, half a hole": -0.37, "LAK, whole hole": -0.32}, {"note": "Its form is shallow in r²SCAN, and may ionise in a larger cell.", "r²SCAN, whole hole": -0.46, "r²SCAN, half a hole": -0.64, "LAK, whole hole": -0.47}, {"member": "cell 2, site 146, O 128 (Ga2Zn)", "r²SCAN, whole hole": -0.14, "r²SCAN, half a hole": -0.22, "LAK, whole hole": -0.15}, {"member": "cell 2, site 98, O 130 (Ga2Zn)", "r²SCAN, whole hole": -0.07, "r²SCAN, half a hole": -0.15, "LAK, whole hole": -0.08}, {"member": "cell 3, site 113, O 84 (InGaZn2)", "note": "Its form leaves a lasting rearrangement of the film.", "r²SCAN, whole hole": -0.25, "r²SCAN, half a hole": -0.32, "LAK, whole hole": -0.25}, {"r²SCAN, whole hole": 0.13, "r²SCAN, half a hole": 0.06, "LAK, whole hole": 0.13}, {"member": "cell 3, site 145, O 134 (InZn3)", "r²SCAN, whole hole": -0.4, "r²SCAN, half a hole": -0.4, "LAK, whole hole": -0.39}, {"r²SCAN, whole hole": -0.19, "r²SCAN, half a hole": -0.23, "LAK, whole hole": -0.19}, {"r²SCAN, whole hole": 0.21, "r²SCAN, half a hole": 0.07, "LAK, whole hole": 0.21}, {"r²SCAN, whole hole": -0.22, "r²SCAN, half a hole": -0.29, "LAK, whole hole": -0.22}, {"member": "cell 4, site 130, O 107 (Zn4)", "r²SCAN, whole hole": -0.03, "r²SCAN, half a hole": -0.11, "LAK, whole hole": -0.04}, {"member": "cell 4, site 133, O 124 (GaZn3)", "r²SCAN, whole hole": 0.05, "r²SCAN, half a hole": 0.07, "LAK, whole hole": 0.02}, {"member": "cell 5, site 107, O 116 (In2Zn2)", "r²SCAN, whole hole": -0.13, "r²SCAN, half a hole": -0.22, "LAK, whole hole": -0.12}, {"r²SCAN, whole hole": 0.2, "r²SCAN, half a hole": 0.11, "LAK, whole hole": 0.2}, {"member": "cell 5, site 97, O 84 (GaZn3)", "r²SCAN, whole hole": 0.15, "r²SCAN, half a hole": 0.06, "LAK, whole hole": 0.14}, {"r²SCAN, whole hole": -0.04, "r²SCAN, half a hole": -0.14, "LAK, whole hole": -0.05}, {"member": "cell 6, site 102, O 80 (In2Zn2)", "r²SCAN, whole hole": 0.15, "r²SCAN, half a hole": 0.07, "LAK, whole hole": 0.15}, {"member": "cell 6, site 108, O 101 (InGaZn)", "r²SCAN, whole hole": -0.08, "r²SCAN, half a hole": -0.11, "LAK, whole hole": -0.09}, {"r²SCAN, whole hole": 0.29, "r²SCAN, half a hole": 0.45, "LAK, whole hole": 0.28}, {"note": "Its form leaves a lasting rearrangement of the film.", "r²SCAN, whole hole": -0.11, "r²SCAN, half a hole": -0.14, "LAK, whole hole": -0.11}], "agreement": {"margin": 0.1, "all methods": {"on_each_member's_sign": {"agree": 14, "disagree": 0, "too_close_to_tell": 11}, "on_each_pair's_order": {"agree": 187, "disagree": 0, "too_close_to_tell": 113}}, "r²SCAN, half a hole against r²SCAN, whole hole": {"on_each_member's_sign": {"agree": 14, "disagree": 0, "too_close_to_tell": 11}, "on_each_pair's_order": {"agree": 189, "disagree": 0, "too_close_to_tell": 111}, "mean_difference": -0.0676, "mean_absolute_difference_as_percent_of_the_mean_size": 50.9, "mean_absolute_difference_in_changes_between_members_as_percent_of_their_mean_size": 30.3}, "LAK, whole hole against r²SCAN, whole hole": {"on_each_member's_sign": {"agree": 18, "disagree": 0, "too_close_to_tell": 7}, "on_each_pair's_order": {"agree": 201, "disagree": 0, "too_close_to_tell": 99}, "mean_difference": -0.0044, "mean_absolute_difference_as_percent_of_the_mean_size": 4.2, "mean_absolute_difference_in_changes_between_members_as_percent_of_their_mean_size": 4.5}}}, {"quantity": "the edge of the most changed O within 4 Å at charge +2, in eV", "methods_and_checks": ["Plane-wave PAW DFT in VASP 6.6.1, with the potentials In_d, Ga_d_GW, Zn, O and H, at 450 eV, in a periodic amorphous cell of about 72 metal atoms, made self-consistent at the one k-point (¼, ¼, ¼). Each run begins with a rough one in PBEsol, which in a charged cell gives a BRMIX warning, as it starts from neutral atoms. Every run is a single point at a structure that r²SCAN relaxed in our DFT code, in a cell that a learned potential had quenched. A defect's structure is a minimum from a search about one site. It needn't be the lowest there, nor its charge the stable one. The cell has one defect for about 100 O, and a uniform background cancels any charge. Its O are matched to the perfect film's by the least movement, which also names any vacant site, and a distance from the defect is from the nearest of that site and its H. The O K edge is the absorption of X-rays by one O's 1s electron, in the dipole approximation, as the mean of three polarisations. The cell is made self-consistent, without spin, with a whole 1s electron or half of one taken from that O and from the cell, in the meta-GGA r²SCAN or LAK. With that density held, the empty levels are found at four special k-points. A line's energy is its level, plus the cost in total energy of the whole hole in the same functional, plus one constant for each method, which puts crystalline ZnO's highest peak at 537.6 eV, the median of seven published spectra, which span 1.1 eV. Lines are Gaussians, 1 eV wide at half height, and there are no vibrations or excitations of a second electron. Everything is for 528 to 548 eV. The edge is where the cross-section first reaches 0.25 Mb, the mean energy is weighted by it, and a peak is a maximum that stands out by 3% of the highest. An initial-state shift is the depth of r²SCAN's 1s level with no hole, less the mean in the perfect cell. For that, the levels of the half of the atoms that lie furthest from the defect are aligned with the perfect cell's. The O is the hydroxyl's, or at a vacancy the one within 4 Å whose level the vacancy changes most, up or down. It's compared with the O at the same site of the perfect film. A film's spectrum would be the mean over all its O. The initial-state shifts aren't corrected for the charged defect's periodic images or background. In, Ga and Zn count as bonded to O within 2.65, 2.35 and 2.5 Å, and to H within 2.45, 2.2 and 2.25, and H to O within 1.3. At three sites in r²SCAN with a whole hole, a 3×3×3 mesh in place of the four k-points changed the cross-section by 1% on average, and moved the edge and peaks by at most 0.1 eV, though a faint peak can come or go. No larger cell was tried, and no second code has repeated a spectrum. Six measured peaks of crystalline β-Ga₂O₃, In₂O₃ and Mg(OH)₂ were compared with our nearest ones. On the scale that we had fixed beforehand, from the highest peaks of ZnO and MgO, r²SCAN's with a whole hole were 1.0 eV off on average, or 30% of the peaks' spacing, which misses our bar of 15%. That matched different peaks of MgO, so after seeing the spectra we set the scale here on ZnO alone. On it the miss is 0.5 eV (15%) with a whole hole in either functional, which is no fresh test. Half a hole does as well on the oxides, but gives no separate first peak in the hydroxide. The heights weren't checked, and we found no measured spectrum of a film like these or of a defect."], "members": [{"note": "Its form leaves a lasting rearrangement of the film.", "r²SCAN, half a hole": 531.11, "LAK, whole hole": 531.18}, {"member": "cell 1, site 131, O 120 (Zn3)", "note": "Its form leaves a lasting rearrangement of the film.", "r²SCAN, half a hole": 531.22}, {"member": "cell 1, site 80, O 97 (GaZn3)", "note": "Its form leaves a lasting rearrangement of the film.", "r²SCAN, whole hole": 532.44, "LAK, whole hole": 532.36}, {"member": "cell 1, site 83, O 152 (Zn4)", "r²SCAN, whole hole": 532.26, "r²SCAN, half a hole": 532.11, "LAK, whole hole": 532.09}, {"r²SCAN, whole hole": 533.11, "r²SCAN, half a hole": 533.08, "LAK, whole hole": 533.03}, {"r²SCAN, whole hole": 531.95, "r²SCAN, half a hole": 531.74, "LAK, whole hole": 531.86}, {"member": "cell 2, site 146, O 122 (InGaZn)", "r²SCAN, whole hole": 531.63, "LAK, whole hole": 531.53}, {"member": "cell 2, site 98, O 104 (GaZn2)", "note": "Its form leaves a lasting rearrangement of the film.", "r²SCAN, whole hole": 532.08, "r²SCAN, half a hole": 531.99, "LAK, whole hole": 532.01}, {"member": "cell 3, site 113, O 133 (InZn2)", "r²SCAN, half a hole": 531.33, "LAK, whole hole": 531.34}, {"member": "cell 3, site 128, O 102 (GaZn3)", "r²SCAN, whole hole": 532.34, "r²SCAN, half a hole": 532.23, "LAK, whole hole": 532.22}, {"member": "cell 3, site 145, O 116 (InGaZn)", "note": "Its form leaves a lasting rearrangement of the film.", "r²SCAN, whole hole": 532.03, "r²SCAN, half a hole": 531.96}, {"member": "cell 3, site 83, O 100 (InGaZn)", "note": "Its form lies over another that a wider search found at its site.", "r²SCAN, whole hole": 531.35, "r²SCAN, half a hole": 531.18, "LAK, whole hole": 531.26}, {"r²SCAN, whole hole": 531.84, "r²SCAN, half a hole": 531.69, "LAK, whole hole": 531.68}, {"r²SCAN, whole hole": 531.12, "r²SCAN, half a hole": 530.83, "LAK, whole hole": 531.12}, {"member": "cell 4, site 130, O 107 (Zn4)", "r²SCAN, whole hole": 532.22, "r²SCAN, half a hole": 531.99, "LAK, whole hole": 532.06}, {"r²SCAN, whole hole": 531.56, "r²SCAN, half a hole": 531.27, "LAK, whole hole": 531.41}, {"member": "cell 5, site 107, O 107 (GaZn3)", "r²SCAN, whole hole": 532.3, "r²SCAN, half a hole": 532.26, "LAK, whole hole": 532.19}, {"member": "cell 5, site 79, O 135 (GaZn3)", "r²SCAN, whole hole": 531.95, "r²SCAN, half a hole": 531.81, "LAK, whole hole": 531.83}, {"member": "cell 5, site 97, O 83 (In2Zn2)", "r²SCAN, half a hole": 531.56, "LAK, whole hole": 531.54}, {"r²SCAN, whole hole": 531.87, "r²SCAN, half a hole": 531.67, "LAK, whole hole": 531.77}, {"member": "cell 6, site 102, O 146 (Zn4)", "note": "Its form leaves a lasting rearrangement of the film.", "r²SCAN, whole hole": 531.51, "r²SCAN, half a hole": 531.13, "LAK, whole hole": 531.44}, {"member": "cell 6, site 108, O 101 (InGaZn)", "r²SCAN, whole hole": 531.45, "r²SCAN, half a hole": 531.3, "LAK, whole hole": 531.42}, {"note": "Its form lies over another that a wider search found at its site.", "r²SCAN, whole hole": 532.49, "r²SCAN, half a hole": 532.32, "LAK, whole hole": 532.41}, {"r²SCAN, whole hole": 532.95, "r²SCAN, half a hole": 532.86, "LAK, whole hole": 532.86}]}, {"quantity": "the mean energy of the most changed O within 4 Å at charge +2, in eV", "methods_and_checks": ["Plane-wave PAW DFT in VASP 6.6.1, with the potentials In_d, Ga_d_GW, Zn, O and H, at 450 eV, in a periodic amorphous cell of about 72 metal atoms, made self-consistent at the one k-point (¼, ¼, ¼). Each run begins with a rough one in PBEsol, which in a charged cell gives a BRMIX warning, as it starts from neutral atoms. Every run is a single point at a structure that r²SCAN relaxed in our DFT code, in a cell that a learned potential had quenched. A defect's structure is a minimum from a search about one site. It needn't be the lowest there, nor its charge the stable one. The cell has one defect for about 100 O, and a uniform background cancels any charge. Its O are matched to the perfect film's by the least movement, which also names any vacant site, and a distance from the defect is from the nearest of that site and its H. The O K edge is the absorption of X-rays by one O's 1s electron, in the dipole approximation, as the mean of three polarisations. The cell is made self-consistent, without spin, with a whole 1s electron or half of one taken from that O and from the cell, in the meta-GGA r²SCAN or LAK. With that density held, the empty levels are found at four special k-points. A line's energy is its level, plus the cost in total energy of the whole hole in the same functional, plus one constant for each method, which puts crystalline ZnO's highest peak at 537.6 eV, the median of seven published spectra, which span 1.1 eV. Lines are Gaussians, 1 eV wide at half height, and there are no vibrations or excitations of a second electron. Everything is for 528 to 548 eV. The edge is where the cross-section first reaches 0.25 Mb, the mean energy is weighted by it, and a peak is a maximum that stands out by 3% of the highest. An initial-state shift is the depth of r²SCAN's 1s level with no hole, less the mean in the perfect cell. For that, the levels of the half of the atoms that lie furthest from the defect are aligned with the perfect cell's. The O is the hydroxyl's, or at a vacancy the one within 4 Å whose level the vacancy changes most, up or down. It's compared with the O at the same site of the perfect film. A film's spectrum would be the mean over all its O. The initial-state shifts aren't corrected for the charged defect's periodic images or background. In, Ga and Zn count as bonded to O within 2.65, 2.35 and 2.5 Å, and to H within 2.45, 2.2 and 2.25, and H to O within 1.3. At three sites in r²SCAN with a whole hole, a 3×3×3 mesh in place of the four k-points changed the cross-section by 1% on average, and moved the edge and peaks by at most 0.1 eV, though a faint peak can come or go. No larger cell was tried, and no second code has repeated a spectrum. Six measured peaks of crystalline β-Ga₂O₃, In₂O₃ and Mg(OH)₂ were compared with our nearest ones. On the scale that we had fixed beforehand, from the highest peaks of ZnO and MgO, r²SCAN's with a whole hole were 1.0 eV off on average, or 30% of the peaks' spacing, which misses our bar of 15%. That matched different peaks of MgO, so after seeing the spectra we set the scale here on ZnO alone. On it the miss is 0.5 eV (15%) with a whole hole in either functional, which is no fresh test. Half a hole does as well on the oxides, but gives no separate first peak in the hydroxide. The heights weren't checked, and we found no measured spectrum of a film like these or of a defect."], "members": [{"note": "Its form leaves a lasting rearrangement of the film.", "r²SCAN, whole hole": 538.3, "r²SCAN, half a hole": 538.37, "LAK, whole hole": 538.25}, {"member": "cell 1, site 131, O 120 (Zn3)", "note": "Its form leaves a lasting rearrangement of the film.", "r²SCAN, whole hole": 538.43, "r²SCAN, half a hole": 538.63, "LAK, whole hole": 538.32}, {"member": "cell 1, site 80, O 97 (GaZn3)", "note": "Its form leaves a lasting rearrangement of the film.", "r²SCAN, whole hole": 538.87, "r²SCAN, half a hole": 539.13, "LAK, whole hole": 538.83}, {"member": "cell 1, site 83, O 152 (Zn4)", "r²SCAN, whole hole": 538.52, "r²SCAN, half a hole": 538.75, "LAK, whole hole": 538.43}, {"r²SCAN, whole hole": 538.21, "LAK, whole hole": 538.18}, {"r²SCAN, whole hole": 538.11, "r²SCAN, half a hole": 538.31, "LAK, whole hole": 538.05}, {"member": "cell 2, site 146, O 122 (InGaZn)", "r²SCAN, whole hole": 538.62, "r²SCAN, half a hole": 538.87, "LAK, whole hole": 538.55}, {"member": "cell 2, site 98, O 104 (GaZn2)", "note": "Its form leaves a lasting rearrangement of the film.", "r²SCAN, whole hole": 538.69, "r²SCAN, half a hole": 539.09, "LAK, whole hole": 538.65}, {"member": "cell 3, site 113, O 133 (InZn2)", "r²SCAN, half a hole": 538.46, "LAK, whole hole": 538.26}, {"member": "cell 3, site 128, O 102 (GaZn3)", "r²SCAN, whole hole": 538.5, "r²SCAN, half a hole": 538.78}, {"member": "cell 3, site 145, O 116 (InGaZn)", "note": "Its form leaves a lasting rearrangement of the film.", "r²SCAN, whole hole": 538.61, "r²SCAN, half a hole": 538.92, "LAK, whole hole": 538.55}, {"member": "cell 3, site 83, O 100 (InGaZn)", "note": "Its form lies over another that a wider search found at its site.", "r²SCAN, whole hole": 538.57, "r²SCAN, half a hole": 538.71, "LAK, whole hole": 538.51}, {"r²SCAN, half a hole": 538.55, "LAK, whole hole": 538.36}, {"r²SCAN, whole hole": 537.81, "r²SCAN, half a hole": 537.8, "LAK, whole hole": 537.79}, {"member": "cell 4, site 130, O 107 (Zn4)", "r²SCAN, half a hole": 538.73, "LAK, whole hole": 538.37}, {"r²SCAN, whole hole": 538.53, "r²SCAN, half a hole": 538.67}, {"member": "cell 5, site 107, O 107 (GaZn3)", "r²SCAN, whole hole": 538.35, "r²SCAN, half a hole": 538.61, "LAK, whole hole": 538.3}, {"member": "cell 5, site 79, O 135 (GaZn3)", "r²SCAN, whole hole": 538.32, "r²SCAN, half a hole": 538.55, "LAK, whole hole": 538.25}, {"member": "cell 5, site 97, O 83 (In2Zn2)", "r²SCAN, whole hole": 538.15, "r²SCAN, half a hole": 538.26, "LAK, whole hole": 538.08}, {"r²SCAN, whole hole": 538.51, "r²SCAN, half a hole": 538.69, "LAK, whole hole": 538.44}, {"member": "cell 6, site 102, O 146 (Zn4)", "note": "Its form leaves a lasting rearrangement of the film.", "r²SCAN, whole hole": 538.66, "r²SCAN, half a hole": 538.78, "LAK, whole hole": 538.6}, {"member": "cell 6, site 108, O 101 (InGaZn)", "r²SCAN, whole hole": 538.46, "r²SCAN, half a hole": 538.67, "LAK, whole hole": 538.41}, {"note": "Its form lies over another that a wider search found at its site.", "r²SCAN, whole hole": 538.62, "r²SCAN, half a hole": 538.94, "LAK, whole hole": 538.61}, {"r²SCAN, whole hole": 538.64, "r²SCAN, half a hole": 539.05, "LAK, whole hole": 538.61}]}, {"quantity": "the change from the perfect film in the edge of the most changed O within 4 Å at charge +2, in eV", "methods_and_checks": ["Plane-wave PAW DFT in VASP 6.6.1, with the potentials In_d, Ga_d_GW, Zn, O and H, at 450 eV, in a periodic amorphous cell of about 72 metal atoms, made self-consistent at the one k-point (¼, ¼, ¼). Each run begins with a rough one in PBEsol, which in a charged cell gives a BRMIX warning, as it starts from neutral atoms. Every run is a single point at a structure that r²SCAN relaxed in our DFT code, in a cell that a learned potential had quenched. A defect's structure is a minimum from a search about one site. It needn't be the lowest there, nor its charge the stable one. The cell has one defect for about 100 O, and a uniform background cancels any charge. Its O are matched to the perfect film's by the least movement, which also names any vacant site, and a distance from the defect is from the nearest of that site and its H. The O K edge is the absorption of X-rays by one O's 1s electron, in the dipole approximation, as the mean of three polarisations. The cell is made self-consistent, without spin, with a whole 1s electron or half of one taken from that O and from the cell, in the meta-GGA r²SCAN or LAK. With that density held, the empty levels are found at four special k-points. A line's energy is its level, plus the cost in total energy of the whole hole in the same functional, plus one constant for each method, which puts crystalline ZnO's highest peak at 537.6 eV, the median of seven published spectra, which span 1.1 eV. Lines are Gaussians, 1 eV wide at half height, and there are no vibrations or excitations of a second electron. Everything is for 528 to 548 eV. The edge is where the cross-section first reaches 0.25 Mb, the mean energy is weighted by it, and a peak is a maximum that stands out by 3% of the highest. An initial-state shift is the depth of r²SCAN's 1s level with no hole, less the mean in the perfect cell. For that, the levels of the half of the atoms that lie furthest from the defect are aligned with the perfect cell's. The O is the hydroxyl's, or at a vacancy the one within 4 Å whose level the vacancy changes most, up or down. It's compared with the O at the same site of the perfect film. A film's spectrum would be the mean over all its O. The initial-state shifts aren't corrected for the charged defect's periodic images or background. In, Ga and Zn count as bonded to O within 2.65, 2.35 and 2.5 Å, and to H within 2.45, 2.2 and 2.25, and H to O within 1.3. At three sites in r²SCAN with a whole hole, a 3×3×3 mesh in place of the four k-points changed the cross-section by 1% on average, and moved the edge and peaks by at most 0.1 eV, though a faint peak can come or go. No larger cell was tried, and no second code has repeated a spectrum. Six measured peaks of crystalline β-Ga₂O₃, In₂O₃ and Mg(OH)₂ were compared with our nearest ones. On the scale that we had fixed beforehand, from the highest peaks of ZnO and MgO, r²SCAN's with a whole hole were 1.0 eV off on average, or 30% of the peaks' spacing, which misses our bar of 15%. That matched different peaks of MgO, so after seeing the spectra we set the scale here on ZnO alone. On it the miss is 0.5 eV (15%) with a whole hole in either functional, which is no fresh test. Half a hole does as well on the oxides, but gives no separate first peak in the hydroxide. The heights weren't checked, and we found no measured spectrum of a film like these or of a defect."], "members": [{"note": "Its form leaves a lasting rearrangement of the film.", "r²SCAN, whole hole": -0.53, "r²SCAN, half a hole": -0.53, "LAK, whole hole": -0.6}, {"member": "cell 1, site 131, O 120 (Zn3)", "note": "Its form leaves a lasting rearrangement of the film.", "r²SCAN, whole hole": -0.16, "r²SCAN, half a hole": -0.3, "LAK, whole hole": -0.16}, {"member": "cell 1, site 80, O 97 (GaZn3)", "note": "Its form leaves a lasting rearrangement of the film.", "r²SCAN, whole hole": 0.48, "r²SCAN, half a hole": 0.51, "LAK, whole hole": 0.52}, {"member": "cell 1, site 83, O 152 (Zn4)", "r²SCAN, whole hole": 0.0, "r²SCAN, half a hole": -0.02, "LAK, whole hole": -0.1}, {"r²SCAN, whole hole": 0.41, "r²SCAN, half a hole": 0.42, "LAK, whole hole": 0.43}, {"r²SCAN, whole hole": -0.32, "r²SCAN, half a hole": -0.53, "LAK, whole hole": -0.38}, {"member": "cell 2, site 146, O 122 (InGaZn)", "r²SCAN, whole hole": -0.11, "r²SCAN, half a hole": -0.18, "LAK, whole hole": -0.19}, {"member": "cell 2, site 98, O 104 (GaZn2)", "note": "Its form leaves a lasting rearrangement of the film.", "r²SCAN, whole hole": -0.98, "r²SCAN, half a hole": -0.99, "LAK, whole hole": -1.04}, {"member": "cell 3, site 113, O 133 (InZn2)", "r²SCAN, whole hole": 0.13, "r²SCAN, half a hole": 0.24, "LAK, whole hole": 0.1}, {"member": "cell 3, site 128, O 102 (GaZn3)", "r²SCAN, whole hole": 0.43, "r²SCAN, half a hole": 0.28, "LAK, whole hole": 0.36}, {"member": "cell 3, site 145, O 116 (InGaZn)", "note": "Its form leaves a lasting rearrangement of the film.", "r²SCAN, whole hole": -0.29, "r²SCAN, half a hole": -0.31, "LAK, whole hole": -0.3}, {"member": "cell 3, site 83, O 100 (InGaZn)", "note": "Its form lies over another that a wider search found at its site.", "r²SCAN, whole hole": -0.55, "r²SCAN, half a hole": -0.66, "LAK, whole hole": -0.58}, {"r²SCAN, whole hole": -0.27, "r²SCAN, half a hole": -0.37, "LAK, whole hole": -0.33}, {"r²SCAN, whole hole": -0.99, "r²SCAN, half a hole": -1.13, "LAK, whole hole": -0.97}, {"member": "cell 4, site 130, O 107 (Zn4)", "r²SCAN, whole hole": -0.06, "r²SCAN, half a hole": -0.08, "LAK, whole hole": -0.09}, {"r²SCAN, whole hole": -0.18, "r²SCAN, half a hole": -0.24, "LAK, whole hole": -0.28}, {"member": "cell 5, site 107, O 107 (GaZn3)", "r²SCAN, whole hole": 0.26, "r²SCAN, half a hole": 0.22, "LAK, whole hole": 0.22}, {"member": "cell 5, site 79, O 135 (GaZn3)", "r²SCAN, whole hole": 0.19, "r²SCAN, half a hole": 0.18, "LAK, whole hole": 0.25}, {"member": "cell 5, site 97, O 83 (In2Zn2)", "r²SCAN, whole hole": 0.09, "r²SCAN, half a hole": 0.08, "LAK, whole hole": 0.0}, {"r²SCAN, whole hole": -0.31, "r²SCAN, half a hole": -0.59, "LAK, whole hole": -0.3}, {"member": "cell 6, site 102, O 146 (Zn4)", "note": "Its form leaves a lasting rearrangement of the film.", "r²SCAN, whole hole": -0.82, "r²SCAN, half a hole": -1.09, "LAK, whole hole": -0.86}, {"member": "cell 6, site 108, O 101 (InGaZn)", "r²SCAN, whole hole": -0.51, "r²SCAN, half a hole": -0.46, "LAK, whole hole": -0.51}, {"note": "Its form lies over another that a wider search found at its site.", "r²SCAN, whole hole": 0.67, "r²SCAN, half a hole": 0.63, "LAK, whole hole": 0.59}, {"r²SCAN, whole hole": 0.5, "r²SCAN, half a hole": 0.44, "LAK, whole hole": 0.41}], "agreement": {"margin": 0.1, "all methods": {"on_each_member's_sign": {"disagree": 0, "too_close_to_tell": 4}, "on_each_pair's_order": {"agree": 227, "disagree": 1, "too_close_to_tell": 48}}, "r²SCAN, half a hole against r²SCAN, whole hole": {"on_each_member's_sign": {"agree": 21, "disagree": 0, "too_close_to_tell": 3}, "on_each_pair's_order": {"agree": 233, "disagree": 1, "too_close_to_tell": 42}, "mean_difference": -0.065, "mean_absolute_difference_as_percent_of_the_mean_size": 21.2, "mean_absolute_difference_in_changes_between_members_as_percent_of_their_mean_size": 19.7}, "LAK, whole hole against r²SCAN, whole hole": {"on_each_member's_sign": {"disagree": 0, "too_close_to_tell": 4}, "on_each_pair's_order": {"agree": 241, "disagree": 0, "too_close_to_tell": 35}, "mean_difference": -0.0371, "mean_absolute_difference_as_percent_of_the_mean_size": 12.9, "mean_absolute_difference_in_changes_between_members_as_percent_of_their_mean_size": 9.9}}}, {"quantity": "the change from the perfect film in the mean energy of the most changed O within 4 Å at charge +2, in eV", "methods_and_checks": ["Plane-wave PAW DFT in VASP 6.6.1, with the potentials In_d, Ga_d_GW, Zn, O and H, at 450 eV, in a periodic amorphous cell of about 72 metal atoms, made self-consistent at the one k-point (¼, ¼, ¼). Each run begins with a rough one in PBEsol, which in a charged cell gives a BRMIX warning, as it starts from neutral atoms. Every run is a single point at a structure that r²SCAN relaxed in our DFT code, in a cell that a learned potential had quenched. A defect's structure is a minimum from a search about one site. It needn't be the lowest there, nor its charge the stable one. The cell has one defect for about 100 O, and a uniform background cancels any charge. Its O are matched to the perfect film's by the least movement, which also names any vacant site, and a distance from the defect is from the nearest of that site and its H. The O K edge is the absorption of X-rays by one O's 1s electron, in the dipole approximation, as the mean of three polarisations. The cell is made self-consistent, without spin, with a whole 1s electron or half of one taken from that O and from the cell, in the meta-GGA r²SCAN or LAK. With that density held, the empty levels are found at four special k-points. A line's energy is its level, plus the cost in total energy of the whole hole in the same functional, plus one constant for each method, which puts crystalline ZnO's highest peak at 537.6 eV, the median of seven published spectra, which span 1.1 eV. Lines are Gaussians, 1 eV wide at half height, and there are no vibrations or excitations of a second electron. Everything is for 528 to 548 eV. The edge is where the cross-section first reaches 0.25 Mb, the mean energy is weighted by it, and a peak is a maximum that stands out by 3% of the highest. An initial-state shift is the depth of r²SCAN's 1s level with no hole, less the mean in the perfect cell. For that, the levels of the half of the atoms that lie furthest from the defect are aligned with the perfect cell's. The O is the hydroxyl's, or at a vacancy the one within 4 Å whose level the vacancy changes most, up or down. It's compared with the O at the same site of the perfect film. A film's spectrum would be the mean over all its O. The initial-state shifts aren't corrected for the charged defect's periodic images or background. In, Ga and Zn count as bonded to O within 2.65, 2.35 and 2.5 Å, and to H within 2.45, 2.2 and 2.25, and H to O within 1.3. At three sites in r²SCAN with a whole hole, a 3×3×3 mesh in place of the four k-points changed the cross-section by 1% on average, and moved the edge and peaks by at most 0.1 eV, though a faint peak can come or go. No larger cell was tried, and no second code has repeated a spectrum. Six measured peaks of crystalline β-Ga₂O₃, In₂O₃ and Mg(OH)₂ were compared with our nearest ones. On the scale that we had fixed beforehand, from the highest peaks of ZnO and MgO, r²SCAN's with a whole hole were 1.0 eV off on average, or 30% of the peaks' spacing, which misses our bar of 15%. That matched different peaks of MgO, so after seeing the spectra we set the scale here on ZnO alone. On it the miss is 0.5 eV (15%) with a whole hole in either functional, which is no fresh test. Half a hole does as well on the oxides, but gives no separate first peak in the hydroxide. The heights weren't checked, and we found no measured spectrum of a film like these or of a defect."], "members": [{"note": "Its form leaves a lasting rearrangement of the film.", "r²SCAN, whole hole": 0.03, "r²SCAN, half a hole": 0.0, "LAK, whole hole": 0.02}, {"member": "cell 1, site 131, O 120 (Zn3)", "note": "Its form leaves a lasting rearrangement of the film.", "r²SCAN, whole hole": -0.11, "r²SCAN, half a hole": -0.12, "LAK, whole hole": -0.18}, {"member": "cell 1, site 80, O 97 (GaZn3)", "note": "Its form leaves a lasting rearrangement of the film.", "r²SCAN, whole hole": -0.26, "r²SCAN, half a hole": -0.21, "LAK, whole hole": -0.26}, {"member": "cell 1, site 83, O 152 (Zn4)", "r²SCAN, whole hole": -0.26, "r²SCAN, half a hole": -0.29, "LAK, whole hole": -0.29}, {"r²SCAN, whole hole": -0.67, "r²SCAN, half a hole": -0.67, "LAK, whole hole": -0.67}, {"r²SCAN, whole hole": -0.21, "r²SCAN, half a hole": -0.33, "LAK, whole hole": -0.22}, {"member": "cell 2, site 146, O 122 (InGaZn)", "r²SCAN, whole hole": 0.08, "r²SCAN, half a hole": 0.1, "LAK, whole hole": 0.04}, {"member": "cell 2, site 98, O 104 (GaZn2)", "note": "Its form leaves a lasting rearrangement of the film.", "r²SCAN, whole hole": 0.2, "r²SCAN, half a hole": 0.21, "LAK, whole hole": 0.18}, {"member": "cell 3, site 113, O 133 (InZn2)", "r²SCAN, whole hole": -0.27, "r²SCAN, half a hole": -0.32, "LAK, whole hole": -0.28}, {"member": "cell 3, site 128, O 102 (GaZn3)", "r²SCAN, whole hole": -0.28, "r²SCAN, half a hole": -0.25, "LAK, whole hole": -0.29}, {"member": "cell 3, site 145, O 116 (InGaZn)", "note": "Its form leaves a lasting rearrangement of the film.", "r²SCAN, whole hole": -0.03, "r²SCAN, half a hole": -0.03, "LAK, whole hole": -0.07}, {"member": "cell 3, site 83, O 100 (InGaZn)", "note": "Its form lies over another that a wider search found at its site.", "r²SCAN, whole hole": 0.09, "r²SCAN, half a hole": -0.07, "LAK, whole hole": 0.09}, {"r²SCAN, whole hole": 0.0, "r²SCAN, half a hole": -0.15, "LAK, whole hole": -0.02}, {"r²SCAN, whole hole": -0.81, "r²SCAN, half a hole": -1.05, "LAK, whole hole": -0.83}, {"member": "cell 4, site 130, O 107 (Zn4)", "r²SCAN, whole hole": -0.13, "r²SCAN, half a hole": -0.11, "LAK, whole hole": -0.13}, {"r²SCAN, whole hole": 0.08, "r²SCAN, half a hole": 0.02, "LAK, whole hole": 0.03}, {"member": "cell 5, site 107, O 107 (GaZn3)", "r²SCAN, whole hole": -0.13, "r²SCAN, half a hole": -0.17, "LAK, whole hole": -0.13}, {"member": "cell 5, site 79, O 135 (GaZn3)", "r²SCAN, whole hole": -0.38, "r²SCAN, half a hole": -0.29, "LAK, whole hole": -0.37}, {"member": "cell 5, site 97, O 83 (In2Zn2)", "r²SCAN, whole hole": 0.1, "r²SCAN, half a hole": 0.08, "LAK, whole hole": 0.06}, {"r²SCAN, whole hole": 0.01, "r²SCAN, half a hole": -0.03, "LAK, whole hole": -0.01}, {"member": "cell 6, site 102, O 146 (Zn4)", "note": "Its form leaves a lasting rearrangement of the film.", "r²SCAN, whole hole": 0.19, "r²SCAN, half a hole": -0.02, "LAK, whole hole": 0.18}, {"member": "cell 6, site 108, O 101 (InGaZn)", "r²SCAN, whole hole": 0.02, "r²SCAN, half a hole": -0.02, "LAK, whole hole": 0.03}, {"note": "Its form lies over another that a wider search found at its site.", "r²SCAN, whole hole": 0.2, "r²SCAN, half a hole": 0.3, "LAK, whole hole": 0.19}, {"r²SCAN, whole hole": -0.37, "r²SCAN, half a hole": -0.32, "LAK, whole hole": -0.39}], "agreement": {"margin": 0.1, "all methods": {"on_each_member's_sign": {"agree": 14, "disagree": 0, "too_close_to_tell": 10}, "on_each_pair's_order": {"agree": 179, "disagree": 1, "too_close_to_tell": 96}}, "r²SCAN, half a hole against r²SCAN, whole hole": {"on_each_member's_sign": {"agree": 14, "disagree": 0, "too_close_to_tell": 10}, "on_each_pair's_order": {"agree": 182, "disagree": 1, "too_close_to_tell": 93}, "mean_difference": -0.0346, "mean_absolute_difference_as_percent_of_the_mean_size": 32.0, "mean_absolute_difference_in_changes_between_members_as_percent_of_their_mean_size": 33.4}, "LAK, whole hole against r²SCAN, whole hole": {"on_each_member's_sign": {"agree": 15, "disagree": 0, "too_close_to_tell": 9}, "on_each_pair's_order": {"agree": 206, "disagree": 0, "too_close_to_tell": 70}, "mean_difference": -0.0171, "mean_absolute_difference_as_percent_of_the_mean_size": 9.2, "mean_absolute_difference_in_changes_between_members_as_percent_of_their_mean_size": 7.5}}}]}